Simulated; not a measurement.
{"formula": "Sr3P6O6N8", "space_group": "P-3", "property": "point defect", "of": {"defect": "O on N's site", "site": ["N", "6g", 0.0275, 0.3302, 0.3942]}, "method": {"name": "r²SCAN supercell at one k-point, searched from several starting structures in PBEsol, relaxed in VASP, given its energies by single points in our DFT code, corrected for its size, and set against HSE06's band edges", "program": "VASP 6.6.1 for the supercells' structures, with our DFT code for their energies, our DFT code for the band edges and the permittivity, and pydefect 0.10.1 for the correction", "known_error": "This sort of defect wasn't checked systematically, but donors' levels deeper than 0.1 eV were 0.4 eV from measured ones on average, and anion vacancies' 0.6 eV; formation energies were 0.5 eV off for Schottky and Frenkel pairs, nearly all in halides, and a like calculation of neutral oxygen vacancies was 0.8 eV off. All those tests but the oxygen vacancies' had VASP's energies for the supercells, and not our DFT code's. The cells weren't relaxed again in our DFT code, which would usually change the energies only slightly."}, "notes": ["The remaining notes are on the crystal's structure and ground state.", "The gap in r²SCAN is typically 20 to 30% too narrow, by our tests."], "caution": "Some of these results are doubtful; see the notes after them.", "structure": {"cell": {"a": 7.312, "c": 6.031}, "sites": [["Sr", "1a", 0, 0, 0], ["Sr", "2d", "1/3", "2/3", 0.1158], ["P", "6g", 0.176, 0.3982, 0.6104], ["O", "6g", 0.0739, 0.3641, 0.8387], ["N", "2d", "1/3", "2/3", 0.58], ["N", "6g", 0.0275, 0.3302, 0.3942]], "relaxed_in": "r²SCAN", "starting_structure": "a measured one from the Crystallography Open Database"}, "values": {"host_band_gap_eV": 6.01, "stable_charges": [1, -1], "transition_levels": [{"charges": "+1/-1", "above_valence_band_eV": 3.49, "below_conduction_band_eV": 2.52}], "formation_energy_with_fermi_level_at_valence_band_top_eV": {"+1": -1.42, "0": 2.62, "-1": 5.55}, "formation_energy_with_fermi_level_in_mid_gap_eV": 1.58, "growth_for_these_energies": {"chemical_potentials_from_elements_at_0_K_eV": {"O": -3.75, "N": -0.93}, "in_equilibrium_with": ["elemental P", "solid SrP₂N₄ from the Materials Project", "solid Sr₃(PO₄)₂ from the Materials Project"]}}, "ground_state": {"method": "r²SCAN", "program": "our DFT code", "energy_above_hull_meV_per_atom": 0, "magnetic_order": "none"}, "notes_on_the_results": {"notes": ["Charges from +1 to −1 were calculated, in a supercell of 69 atoms whose images lie 9.5 Å apart. There, at one mean-value k-point, away from Γ, VASP relaxed 13 defect structures with PBEsol, and then, with r²SCAN, the best at each charge that the defect held. A relaxation stops, often at its first step in the second functional, once it is predicted to gain under 4 meV more in the first or 8 meV in the second, and that gain is counted. One that runs out of steps may have up to 50 meV left. The size correction (after Kumagai and Oba) uses a static permittivity of 9.9 to 12.9 by axis. Of two sites it is on the one that is lowest at a charge of +1, by 1.17 eV in PBEsol. Its other charges were started only there, and on another site its levels may differ.", "Aligned by the mean electrostatic potential, HSE06's valence-band top lies 0.63 eV below r²SCAN's, and its conduction-band bottom 0.24 eV above r²SCAN's, whose gap is 5.14 eV with the supercell's settings. Unless it is said below, a deep level stays put while those edges move, so its depth changes by that edge's shift.", "The formation energies and levels are from single points in our DFT code with r²SCAN, at the same k-point, on the structures that VASP relaxed: the perfect cell's and the defect's at charges of +1, 0 and −1. The elements' energies are our DFT code's too, as the chemical potentials are. The structures, the spins and the orbitals that decide which states count are VASP's. So are r²SCAN's own gap and band edges above.", "The level (+1/−1) takes more than one electron at once (negative U), and there the charge 0 lies 0.55 eV higher.", "At a charge of +1, it has 2 P at 1.62 Å, where N had 2 P at 1.60 Å. At a charge of −1, it has 1 P at 1.51 Å, where N had 2 P at 1.60 Å (of which 1 P is now 2.66 Å away), and lies 1.0 Å off the site.", "By these energies the crystal can't form from N₂ and O₂ at 1000 K and 1 bar (−1.03 eV for N and −1.10 eV for O), so the growth that needs the least of those gases is taken, whether or not it is the best.", "With the Fermi level less than 1.42 eV above the valence-band top, or less than 0.46 eV below the conduction-band bottom, its energy is below zero, so it would form until it had pushed the Fermi level back.", "Only the nearest neighbours are listed, so longer bonds may be left out. HSE06 often makes so wide a gap too narrow, by a few tenths of an eV or, in the widest, by over 2 eV, so levels may lie further from one edge or both than is given, and one just inside the true gap may be missed. The edges' error also passes into the formation energies of charged states, and of those with a shallow or localised carrier."]}, "run_times": {"this_property": ["Our DFT code, r²SCAN single point (23 atoms, 4×4×4 k-mesh): 12 s on 4 vCPUs (AMD EPYC).", "Our DFT code, HSE06 single point with band energies (23 atoms, 3×3×3 k-mesh, bands at 2 k-points): 49 s on 16 vCPUs (AMD EPYC).", "Our DFT code, r²SCAN single point with band energies (23 atoms, 80 k-points, bands at 4 k-points): 10 s on 4 vCPUs (AMD EPYC).", "Our DFT code, r²SCAN DFPT Γ-point phonons, permittivity and Born charges with their ground state (23 atoms, 4×4×4 k-mesh, further k-points of its own for the field's response): 53 s on 16 vCPUs (AMD EPYC).", "pydefect, finite-size charge corrections, 12 runs: 2 to 3 s each on 4 vCPUs (AMD EPYC), summing to 33 s.", "Our DFT code, r²SCAN single point, 4 runs (69 atoms, 1 k-point): from 15 s to 37 s (spin-polarised) on 4 vCPUs (Intel Xeon), summing to 1.7 min.", "Its runs, timed or not, include those on the perfect crystal, and any on an element, but not those behind its hull of competing phases."]}}